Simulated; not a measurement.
{"formula": "K4CeAc3O8", "space_group": "R-3m", "property": "magnetic ground state among collinear orders", "method": {"name": "r²SCAN+U (U = 1 eV on Ce)", "program": "dft", "known_error": "On oxides and halides of Ce and uranium we have tested it on only two measured magnets, which are too few to give its error."}, "notes": ["The moments are spins alone, and a site's is that within a sphere whose radius is about 0.4 of its atom's shortest bond.", "The values with spin–orbit coupling rest on a further run, with no atom moved and the spins started along c. All the others leave it out. A small change in Ce's spin doesn't show that the coupling matters little.", "The electrons with a U may settle in several states, and this is the lowest that a search found in this cell. The moment on Ce is the spin alone, without the orbital moment, which opposes the spin and is usually larger.", "In our tests on UO₂, CeO₂ and CeF₃, the gap in r²SCAN+U was about 1 to 3 eV too narrow (against the measured gaps in Chen and Kaltsoyannis, J. Phys. Chem. C 126, 11426, 2022; Lukens et al., Chemical Science, 2023; and Itoh et al., Journal of Luminescence, 2009)."], "caution": "Some of these results are doubtful; see the notes after them.", "values": {"magnetic_order": "ferromagnetic", "kind_of_order_is_decided_in_this_method": false, "net_moment_μB_per_formula_unit": 1.0, "magnetisation_T": 0.037, "site_moments_μB": {"Ce": 0.94}, "with_spin_orbit": {"sizes_of_spin_moments_μB": {"Ce": 0.93}, "net_spin_moment_μB_per_formula_unit": 0.99}, "without_it_on_the_same_k_points": {"sizes_of_spin_moments_μB": {"Ce": 0.94}, "net_spin_moment_μB_per_formula_unit": 1.0}}, "structure": {"cell": {"a": 7.613, "c": 18.759}, "sites": [["K", "3a", 0, 0, 0], ["K", "9e", 0.5, 0, 0], ["Ce", "3b", 0, 0, 0.5], ["Ac", "9d", 0.5, 0, 0.5], ["O", "6c", 0, 0, 0.2328], ["O", "18h", 0.1619, 0.8381, 0.5651]], "relaxed_in": "r²SCAN+U (U = 1 eV on Ce)", "starting_structure": "a calculated one from the Alexandria database"}, "ground_state": {"method": "r²SCAN+U", "program": "dft", "energy_above_hull_meV_per_atom": 7}, "notes_on_the_results": {"notes": ["The magnetic order is undecided, since the lowest states are too close to rank with confidence. One of them has opposed spins and no net moment, and the values are for another. The spins lie 7.6 Å or more apart and hardly couple, so they would be paramagnetic at all but the lowest temperatures.", "This is the lowest state found from five collinear starts. With the full k-points, and relaxed only where that promised a gain, the best other state, in which the share of Ce–Ce pairs that are opposed is 2/3 at 7.61 Å and 2/3 at 7.64 Å, lies within 0.1 meV per Ce of it."]}}